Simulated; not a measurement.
{"formula": "Ba6Y2Ti4O17", "space_group": "P6_3/mmc", "property": "surface energy and band edges", "of": {"face": "(0 0 0 1)", "terminations": ["half a plane of Y, with 3 O at 1.28 Å beneath it as cut", "half a plane of Y, with Ba at 1.10 Å beneath it as cut"]}, "method": {"name": "r²SCAN on a slab", "program": "dft"}, "notes": ["The cut leaves half of one plane on each side, and a face that ends in a whole plane can have very different values.", "The cut breaks 9.8 Ba–O (2.88 Å) and 9.8 Y–O (2.21 to 2.27 Å) bonds per nm², besides 9.8 Ba–O (3.61 Å) contacts, for the two new faces together.", "The slab's two sides differ, so its energy and stress are their means, and any pair of numbers is in the order of the terminations.", "The slab is bare and stoichiometric. A learned potential (PET-OMat) chose its cut.", "The remaining notes are on the crystal's structure and ground state.", "In a wide-gap oxide of Ti, V, Nb, Ta, Mo or W, the gap in r²SCAN is typically 0 to 15% below the measured edge of absorption, by our tests."], "caution": "Some of these results are doubtful; see the notes after them.", "values": {"mean_surface_energy_J_per_m2": null, "ionisation_energy_eV": null, "electron_affinity_eV": null}, "structure": {"cell": {"a": 5.934, "c": 29.719}, "sites": [["Ba", "2a", 0, 0, 0], ["Ba", "2b", 0, 0, 0.25], ["Ba", "4f", "1/3", "2/3", 0.0897], ["Ba", "4f", "1/3", "2/3", 0.6843], ["Y", "4e", 0, 0, 0.1268], ["Ti", "4f", "1/3", "2/3", 0.2039], ["Ti", "4f", "1/3", "2/3", 0.5543], ["O", "4f", "1/3", "2/3", 0.005], ["O", "6h", 0.4819, 0.9638, 0.25], ["O", "12k", 0.1681, 0.3362, 0.5772], ["O", "12k", 0.1757, 0.3514, 0.1698]], "relaxed_in": "r²SCAN", "starting_structure": "a measured one from the Crystallography Open Database", "slab": {"atoms": 232, "thickness_A": 59.4, "surface_cell": {"a": 5.93, "b": 10.28, "gamma": 90.0}}}, "ground_state": {"method": "r²SCAN", "program": "dft", "energy_above_hull_meV_per_atom": 0, "magnetic_order": "none"}, "notes_on_the_results": {"notes": ["As cut, the slab has an electric field inside, from a polar cut or from charge that passes between its sides, and it wasn't relaxed. Another termination of this face needn't have one. Such a field tilts a slab's levels, and makes its energy depend on its thickness. So its figures are unreliable, and none is given as a value."], "on_the_method": {"known_error": "None applies, since it gives no value."}}, "run_times": {"this_property": ["The learned potential PET-OMat, first guess at the structure, which DFT may not use (58 atoms): 12 s on 4 vCPUs (AMD EPYC).", "The learned potential PET-OMat, screening and relaxations of candidate slabs, 6 runs: from 8 s (at most 128 atoms) to 9.3 min (at most 200 atoms, 4 faces) on 16 vCPUs, summing to 32 min.", "r²SCAN single point, 17 runs: from 24 s (116 atoms, 8 k-points) to 27 min (174 atoms, 20 k-points, cell with vacuum) on 16 vCPUs (Intel Xeon), summing to 1.7 h.", "r²SCAN single point, 5 runs (cell with vacuum): from 20 min to 42 min (both of those: 232 atoms, 20 k-points) on 32 vCPUs (Intel Xeon), summing to 2.4 h.", "r²SCAN single point, 2 runs (58 atoms, 20 k-points): 71 to 85 s each on 4 vCPUs (Intel Xeon).", "r²SCAN relaxation in a fixed cell, 6 runs (cell with vacuum): from 1.7 min (116 atoms, 3 k-points, 9 steps) to 23 min (174 atoms, 14 k-points, 7 steps) on 16 vCPUs (Intel Xeon), summing to 40 min.", "r²SCAN relaxation in a fixed cell (232 atoms, 14 k-points, cell with vacuum, 11 steps): 31 min on 32 vCPUs (Intel Xeon).", "r²SCAN single point with band energies, 2 runs (174 atoms, 5 k-points, bands at 13 k-points, cell with vacuum): 4.2 to 5.4 min each on 16 vCPUs (Intel Xeon).", "r²SCAN single point with band energies (58 atoms, 16 k-points, bands at 1 k-point): 34 s on 4 vCPUs (Intel Xeon).", "r²SCAN single point with band energies (232 atoms, 20 k-points, bands at 12 k-points, cell with vacuum): 47 min on 32 vCPUs (Intel Xeon).", "HSE06 single point (58 atoms, 16 k-points): 74 s on 32 vCPUs (Intel Xeon).", "HSE06 single point, 2 runs (116 atoms, 3 k-points, cell with vacuum): 4.9 to 10 min each on 16 vCPUs (Intel Xeon).", "Together these used 171 vCPU-hours.", "These runs were for 6 cuts of its faces together."]}}